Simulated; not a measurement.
{"formula": "SmNbO4", "space_group": "C2/c", "property": "Seebeck coefficient against doping and temperature", "of": {"carriers": "holes"}, "method": {"name": "Boltzmann equation at a constant relaxation time, on HSE06's bands without spin–orbit coupling, as our own script fitted them to its levels and r²SCAN's", "program": "Our DFT code and BoltzTraP2 26.3.1", "known_error": "In our only tests with gaps over 1 eV in r²SCAN, on three oxides and TiCoSb, whose gaps reach 2.2 eV, it fell short of all 14 measured coefficients, typically by a third. Those tests were with spin–orbit coupling."}, "notes": ["BoltzTraP2 interpolated the bands from 268 k-points that symmetry leaves distinct, and misses further points near the edges by about 2 meV.", "Each mass is that of one parabolic band with as many holes and the same conductivity or Seebeck coefficient.", "The values without an axis are for grains of all orientations side by side. In so low a symmetry the axes are the conductivity's principal ones, which are found anew at each doping and temperature.", "While one sign of carrier conducts, the coefficient depends on how the relaxation time changes with energy, and not on its length. The second set of values has scattering in proportion to the density of states, which in doped crystals missed measurements by more, nearly always falling short, and sometimes had the wrong sign.", "Doping only moves the Fermi level in the static crystal's bands, which is crude at 10²¹ per cm³. Phonon drag and polarons are left out, and whether the crystal can be so doped or so heated isn't calculated.", "The remaining notes are on the crystal's structure and ground state.", "Sm is calculated as trivalent, with its 4f electrons held in the core, so their moment and levels are left out. Its PAW file is pslibrary's, regenerated with an added f projector that was set by agreement with VASP.", "Sm's empty 4f level may really lie below the conduction band, and narrow the gap.", "The gap in r²SCAN is usually too narrow, unless a real 4f level lies inside it."], "caution": "Some of these results are doubtful; see the notes after them.", "values": {"net_doping_per_cm3": [1e+18, 1e+19, 1e+20, 1e+21], "seebeck_coefficient_microvolt_per_K": {"300 K": [618, 421, 235, 104], "600 K": [742, 544, 349, 172], "900 K": [806, 608, 411, 222]}, "seebeck_coefficient_with_scattering_by_density_of_states_microvolt_per_K": {"300 K": [538, 341, 153, 30], "600 K": [646, 448, 253, 83], "900 K": [716, 518, 321, 136]}, "seebeck_coefficient_by_axis_microvolt_per_K": {"best conducting": {"300 K": [612, 416, 230, 96], "600 K": [732, 534, 338, 161], "900 K": [796, 598, 400, 212]}, "second": {"300 K": [616, 419, 230, 98], "600 K": [735, 537, 342, 169], "900 K": [802, 604, 407, 219]}, "third": {"300 K": [657, 460, 279, 145], "600 K": [793, 595, 399, 212], "900 K": [844, 645, 447, 253]}}, "conductivity_over_relaxation_time_1e18_per_ohm_m_s": {"300 K": [0.014, 0.14, 1.4, 11], "600 K": [0.01, 0.1, 1.0, 8.8], "900 K": [0.0076, 0.076, 0.75, 6.8]}, "conductivity_over_relaxation_time_by_axis_1e18_per_ohm_m_s": {"best conducting": {"300 K": [0.023, 0.23, 2.2, 18], "600 K": [0.016, 0.16, 1.6, 13], "900 K": [0.011, 0.11, 1.1, 9.7]}, "second": {"300 K": [0.015, 0.15, 1.5, 11], "600 K": [0.011, 0.11, 1.0, 8.6], "900 K": [0.0076, 0.076, 0.75, 6.7]}, "third": {"300 K": [0.0042, 0.042, 0.42, 5.1], "600 K": [0.0046, 0.046, 0.46, 4.7], "900 K": [0.0041, 0.041, 0.41, 4.0]}}, "fermi_level_below_the_valence_band_top_eV": {"300 K": [-0.12, -0.06, 0.01, 0.11], "600 K": [-0.31, -0.19, -0.07, 0.07], "900 K": [-0.54, -0.36, -0.18, 0.01]}, "conductivity_mass_in_electron_masses": {"300 K": [2.0, 2.0, 2.1, 2.5], "600 K": [2.7, 2.7, 2.8, 3.2], "900 K": [3.7, 3.7, 3.8, 4.1]}, "seebeck_mass_in_electron_masses": {"300 K": [2.6, 2.6, 2.8, 3.8], "600 K": [3.4, 3.4, 3.5, 3.8], "900 K": [3.8, 3.8, 3.8, 3.9]}, "highest_power_factor_over_relaxation_time_1e10_W_per_m_K2_s": {"300 K": 12, "600 K": 26, "900 K": 34}, "doping_at_that_power_factor_per_cm3": {"300 K": 9e+20, "600 K": 1e+21, "900 K": 1e+21}, "seebeck_coefficient_at_that_power_factor_microvolt_per_K": {"300 K": 110, "600 K": 172, "900 K": 222}, "gap_of_these_bands_eV": 5.25}, "structure": {"cell": {"a": 7.204, "b": 11.203, "c": 5.151, "beta": 131.66}, "sites": [["Sm", "4e", 0, 0.1285, 0.25], ["Nb", "4e", 0, 0.6075, 0.25], ["O", "8f", 0.1553, 0.2916, 0.6604], ["O", "8f", 0.2437, 0.4671, 0.1927]], "relaxed_in": "r²SCAN", "starting_structure": "a calculated one from the Materials Project"}, "ground_state": {"method": "r²SCAN", "program": "our DFT code", "energy_above_hull_meV_per_atom": 0, "magnetic_order_without_4f_moments": "none"}, "notes_on_the_results": {"notes": ["The bands are r²SCAN's, corrected by a fit to HSE06's own levels at 62 k-points. Near the edges the fit misses a point that is left out of it by about 3 meV, on average.", "The bands have a gap of 5.25 eV, against a gap of 4.19 eV in r²SCAN. The 4f electrons of Sm are held in the core. That leaves out their moments, which would scatter the carriers, and their levels, which may lie in the gap and trap them.", "Within 0.3 eV of their top, the valence bands have maxima at Γ (one valley), at a point near k = (0.26, 1, −0.31) (2 valleys, 0.09 eV lower) and at the zone-boundary point k = (0, 1, 0) (one valley, 0.20 eV lower). Here k is in the reciprocal axes of the conventional cell. Valleys with a barrier of under 15 meV between them count as one.", "These bands leave out spin–orbit coupling, which our DFT code can't give with the PAW files that we made to hold 4f in the core. It would change the coefficient wherever it splits or moves a band's edge. In VASP's r²SCAN, the bands have a gap of 4.17 eV with it, and a gap of 4.17 eV without.", "The highest power factor is sought among the dopings of 10¹⁷ to 10²¹ per cm³ that give the coefficient the carriers' own sign, and leave the Fermi level within 0.5 eV of the gap. At 600 and 900 K it is still rising at one of those limits."]}, "run_times": {"this_property": ["Our DFT code, r²SCAN single point with band energies, 4 runs (12 atoms, 60 k-points): from 8 s (bands at 42 k-points) to 19 s (bands at 75 k-points) on 4 vCPUs, summing to 51 s.", "Our DFT code, r²SCAN single point with band energies (12 atoms, 60 k-points, bands at 247 k-points): 9 s on 16 vCPUs (Intel Xeon).", "Gaussian-process model of a hybrid's correction to the bands, 3 runs: 2 s each on 4 vCPUs (Intel Xeon), summing to 6 s.", "Our DFT code, HSE06 single point with band energies, 2 runs (12 atoms, 32 k-points, light settings): 1.8 min (bands at 20 k-points) and 2.1 min (bands at 28 k-points) on 16 vCPUs (AMD EPYC).", "BoltzTraP2, band interpolation and Boltzmann transport (12 atoms, 11 bands, 268 irreducible k-points): 7 s on 4 vCPUs (Intel Xeon).", "BoltzTraP2, band interpolation and search for valleys (12 atoms, 11 bands, 268 irreducible k-points): 4 s on 4 vCPUs (Intel Xeon).", "Together these used 69 vCPU-minutes."]}}